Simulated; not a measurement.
{"formula": "BaCaPt8B2", "space_group": "P6/mmm", "property": "relaxed structure and formation energy", "method": {"name": "r²SCAN", "program": "our DFT code", "known_error": "On alloys and other crystals with few anions or none in our tests, it missed measured formation enthalpies by 0.05 eV per atom and volumes by 1.5% on average. Its competing phases and elements may have used any of our builds. Put on one zero, their energies agreed within 0.13 meV per atom in nine of ten, but about one magnetic run in fifty ended in another state."}, "notes": ["A learned potential took the relaxation's first steps, and DFT finished it. No distortion of lower symmetry was looked for, except any that an order of spins or orbitals brings, so the crystal may be unstable against one.", "The values with spin–orbit coupling rest on a further run, with no atom moved. All the others leave it out. In our tests on six compounds, our DFT code and VASP differed by 0.01 eV per atom on average in the coupling's effect on the formation energy.", "The hull is built from a list of measured and predicted phases of these elements, in the same method. Most of those were relaxed by a learned potential and then loosely by DFT, which in a few left the potential's cell as it was.", "In our tests the cohesive energies of 22 transition metals missed by 0.4 eV per atom on average, and a compound carries its elements' errors in proportion.", "The states at the Fermi level are averaged over about 0.1 eV.", "A label such as Pt1 counts that element's sites, in the structure's order.", "Our list of phases has no other structure of this formula, so none was compared."], "values": {"formation_energy_eV_per_atom": -0.72, "energy_above_hull_meV_per_atom": 0, "cohesive_energy_eV_per_atom": 5.88, "band_gap_eV": 0.0, "states_at_fermi_level_per_eV_per_atom": 0.43, "unenhanced_sommerfeld_coefficient_mJ_per_K2_per_mol_of_atoms": 1.02, "density_g_per_cm3": 14.55, "volume_Å3_per_atom": 16.73, "magnetic_order": "none", "formation_energy_with_spin_orbit_eV_per_atom": -0.688, "band_gap_with_spin_orbit_eV": 0.0, "states_at_fermi_level_with_spin_orbit_per_eV_per_atom": 0.43, "dimensions_of_bonding": 3, "is_polar": false, "nearest_neighbours_Å": {"Pt–B": 2.17, "Pt–Pt": 2.78, "Ca–Pt": 3.14, "Ba–Pt": 3.21}, "neighbours": {"Ba": "18 Pt (6 at 3.21 and 12 at 3.60 Å) and 2 Ca at 3.75 Å", "Ca": "12 Pt at 3.14 Å, 6 B at 3.21 Å and 2 Ba at 3.75 Å", "Pt1": "9 Pt (6 at 2.79 and 3 at 3.21 Å) and 3 Ba at 3.21 Å", "Pt2": "2 B at 2.17 Å (95° apart), 7 Pt (4 at 2.78, 2 at 2.79 and 1 at 2.93 Å), 2 Ca at 3.14 Å and 2 Ba at 3.60 Å", "B": "6 Pt at 2.17 Å and 3 Ca at 3.21 Å"}, "lowest_mixture_of_other_formulas": [{"formula": "CaPt6B2", "space_group": "P6/mmm", "share_of_atoms": 0.75, "formation_energy_eV_per_atom": -0.641, "structure_is_by_analogy": true}, {"formula": "BaPt2", "space_group": "Fd-3m", "share_of_atoms": 0.25, "formation_energy_eV_per_atom": -0.863, "structure_is_from": "the Materials Project"}], "energy_above_that_mixture_meV_per_atom": -23}, "structure": {"cell": {"a": 5.557, "c": 7.507}, "sites": [["Ba", "1a", 0, 0, 0], ["Ca", "1b", 0, 0, 0.5], ["Pt", "2c", "1/3", "2/3", 0], ["Pt", "6i", 0.5, 0, 0.3047], ["B", "2d", "1/3", "2/3", 0.5]], "relaxed_in": "r²SCAN", "before_relaxation": {"source": "a calculated one from the Open Quantum Materials Database", "space_group": "P6/mmm", "cell": {"a": 5.602, "c": 7.559}, "sites": [["Ba", "1a", 0, 0, 0], ["Ca", "1b", 0, 0, 0.5], ["Pt", "2c", "1/3", "2/3", 0], ["Pt", "6i", 0.5, 0, 0.3054], ["B", "2d", "1/3", "2/3", 0.5]]}}, "notes_on_the_results": {"notes": ["The formation energy is relative to bcc Ba, fcc Ca, fcc Pt and α-rhombohedral B.", "The relaxed crystal is itself among the listed phases, one from OQMD.", "No lower state came from starting with parallel or opposed spins."]}, "run_times": {"relaxation_and_ground_state": ["The learned potential PET-MAD, first guess at the structure, which DFT may not use (12 atoms): 11 s on 4 vCPUs (Intel Xeon).", "Our DFT code, r²SCAN single point, 10 runs (12 atoms): from 10 s (48 k-points, spin-polarised) to 33 s (567 k-points) on 4 vCPUs (AMD EPYC), summing to 3.4 min.", "Our DFT code, r²SCAN single point, 4 runs (24 atoms, spin-polarised, light settings): from 14 s (147 k-points) to 33 s (144 k-points) on 16 vCPUs (AMD EPYC), summing to 88 s.", "Our DFT code, r²SCAN relaxation, 2 runs (12 atoms): 9 s (245 k-points, 5 steps) and 11 s (567 k-points, 4 steps) on 16 vCPUs (AMD EPYC).", "Our DFT code, r²SCAN single point with band energies (12 atoms, 294 k-points, bands at 109 k-points): 11 s on 16 vCPUs (AMD EPYC).", "Our DFT code, r²SCAN single point with density of states (12 atoms, 108 k-points, 864-point k-mesh for the density of states): 32 s on 4 vCPUs (AMD EPYC).", "Our DFT code, r²SCAN+SOC single point with density of states (12 atoms, 108 k-points, 864-point k-mesh for the density of states): 28 s on 16 vCPUs (AMD EPYC).", "Together these used 56 vCPU-minutes."]}}